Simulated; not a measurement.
{"formula": "Tl2PbCu(NO2)6", "space_group": "Fmmm", "property": "dielectric response", "method": {"name": "r²SCAN finite displacements for the vibrations and the Born charges, by forces and Berry phases, and HSE06 perturbation theory for the electronic permittivity, at 0 K, in its magnetic order", "program": "dft", "known_error": "In our tests of this method on magnetic insulators in which HSE06 gave a value, most of them with a U, the electronic permittivity was typically 5% from the measured one (12 crystals, whose mean errors reached 10%), and the static one typically 7% (15, many measured at room temperature, whose mean errors reached 21%)."}, "notes": ["Perturbation theory here doesn't take r²SCAN with spin, so the electronic permittivity is HSE06's, on the same structure.", "The indices and the reflectance, at normal incidence, hold well below the gap and above the vibrations, and the polarisability is by Clausius and Mossotti's relation. A single permittivity is a mean over directions, and the single index and the reflectance follow from the mean electronic permittivity. The principal indices are listed lowest first, and the birefringence is their spread.", "Tensors have x along a and y in the plane of a and b, and a Born tensor is that of the atom at its site's listed position, with a row for each direction of the field. An element's sites are numbered in the structure's order.", "The listed frequencies are harmonic, at Γ and transverse, with each degenerate set given once. Stability away from Γ wasn't calculated.", "The values leave out spin–orbit coupling.", "The remaining notes are on the crystal's structure and ground state.", "r²SCAN can choose the wrong magnetic order, or give one to a crystal that really has none."], "caution": "Some of these results are doubtful; see the notes after them.", "values": {"static_permittivity": 15.5, "electronic_permittivity": 3.43, "ionic_permittivity": 12.1, "refractive_index": 1.85, "principal_refractive_indices": [1.795, 1.879, 1.881], "birefringence": 0.087, "reflectance_below_the_gap": 0.089, "electronic_polarisability_Å3_per_formula_unit": 32.7, "static_permittivity_tensor": [[18.3, 0, 0], [0, 13.0, 0], [0, 0, 15.2]], "electronic_permittivity_tensor": [[3.53, 0, 0], [0, 3.54, 0], [0, 0, 3.22]], "born_charges_e": [{"site": "Tl", "mean": 1.8, "tensor": [[1.9, 0, 0], [0, 1.8, 0], [0, 0, 1.7]]}, {"site": "Pb", "mean": 3.37, "tensor": [[3.48, 0, 0], [0, 3.43, 0], [0, 0, 3.2]]}, {"site": "Cu", "mean": 1.53, "tensor": [[1.31, 0, 0], [0, 1.27, 0], [0, 0, 2.01]]}, {"site": "N1", "mean": 1.48, "tensor": [[1.62, 0, 0], [0, 0.02, 0], [0, 0, 2.8]]}, {"site": "N2", "mean": 1.35, "tensor": [[2.86, 0, 0], [0, 1.66, 0], [0, 0, -0.47]]}, {"site": "N3", "mean": 0.87, "tensor": [[-0.26, 0, 0], [0, 2.86, 0], [0, 0, 0]]}, {"site": "O1", "mean": -1.21, "tensor": [[-0.51, 0, 0], [0, -2.06, 0.82], [0, -0.23, -1.06]]}, {"site": "O2", "mean": -1.44, "tensor": [[-1.96, 0, 0.11], [0, -0.43, 0], [0.76, 0, -1.94]]}, {"site": "O3", "mean": -1.32, "tensor": [[-1.8, 0.59, 0], [0.17, -1.86, 0], [0, 0, -0.31]]}], "infrared_active_frequencies_cm-1": [34, 37, 38, 86, 92, 93, 100, 103, 105, 117, 146, 152, 163, 176, 209, 253, 257, 260, 297, 390, 420, 826, 831, 833, 1267, 1330, 1335, 1337, 1348, 1352], "permittivity_that_each_adds": [3.01, 1.96, 1.53, 1.59, 1.26, 0.65, 1.03, 0.03, 0.0, 0.22, 0.03, 0.0, 0.08, 0.0, 0.08, 0.16, 0.07, 0.01, 0.07, 0.0, 0.0, 0.0, 0.02, 0.02, 0.08, 0.02, 0.07, 0.04, 0.01, 0.02], "other_optical_frequencies_cm-1": [27, 29, 33, 79, 88, 90, 91, 100, 107, 114, 122, 132, 136, 158, 168, 178, 179, 187, 234, 251, 267, 268, 374, 411, 831, 831, 849, 1284, 1328, 1347, 1351, 1356, 1383], "highest_polar_longitudinal_frequency_cm-1": 1386}, "structure": {"cell": {"a": 10.504, "b": 10.538, "c": 11.065}, "sites": [["Tl", "8f", 0.25, 0.25, 0.25], ["Pb", "4a", 0, 0, 0], ["Cu", "4b", 0, 0, 0.5], ["N", "8g", 0.3063, 0, 0], ["N", "8h", 0, 0.3061, 0], ["N", "8i", 0, 0, 0.2898], ["O", "16m", 0, 0.1009, 0.2302], ["O", "16n", 0.2457, 0, 0.0964], ["O", "16o", 0.1015, 0.2457, 0]], "relaxed_in": "r²SCAN", "starting_structure": "a measured one from the Crystallography Open Database"}, "ground_state": {"method": "r²SCAN", "program": "dft", "energy_above_hull_meV_per_atom": 130, "magnetic_order": "ferromagnetic", "kind_of_order_is_decided_in_this_method": false}, "notes_on_the_results": {"notes": ["Of the 12.1 that the ions add to the mean permittivity, 3.01 comes from the vibration at 34 cm⁻¹ (kinetic energy 57% Tl, 18% Pb and 15% O), 1.96 from that at 37 cm⁻¹ (57% Tl, 19% Pb and 15% O) and 1.59 from that at 86 cm⁻¹ (55% Pb, 22% O and 20% N). The polar vibrations' mean frequency, weighted by what each adds and taken over inverse squares, is 46 cm⁻¹.", "The lowest optical vibration's kinetic energy is 100% Tl, and the highest one's 53% N and 47% O.", "Where the gap without exact exchange is narrow or closed, as it is here, HSE06's electronic permittivity can be far off.", "The structure's symmetry forbids piezoelectricity.", "For comparison, the crystal was relaxed again and calculated wholly in PBEsol, with a U of 7 eV on Cu. Its volume there is 0.2% larger. Its gap on the k-mesh is then 0.34 eV. That gives a mean electronic permittivity of 5.21 and no firm static one, with the lowest vibration at 15 cm⁻¹. That relaxation, and any run in PBEsol with phonons or Berry phases, count in this record's times, but not in its values.", "The remaining notes are on the crystal's structure and ground state.", "The crystal's relaxation began in space group Fm-3 with 22 atoms in the primitive cell, and didn't keep that symmetry.", "The magnetic order is undecided, since the lowest states are too close to rank with confidence. The spins lie 7.4 Å or more apart and hardly couple, so they would be paramagnetic at all but the lowest temperatures.", "Without a U, the gap in r²SCAN of a compound with moments on an open d shell can be several times too narrow."]}, "run_times": {"this_property": ["r²SCAN finite-difference Γ-point phonons with their ground state, 2 runs (22 atoms, spin-polarised): 7.6 min (5×5×5 k-mesh) and 28 min (8×8×8 k-mesh) on 16 vCPUs (AMD EPYC).", "r²SCAN single point with Berry-phase polarisation, 28 runs (22 atoms, 5×5×5 k-mesh, spin-polarised): 12 to 37 s each on 16 vCPUs (AMD EPYC), summing to 12 min.", "HSE06 single point (22 atoms, 3×3×3 k-mesh, spin-polarised): 33 s on 16 vCPUs (AMD EPYC).", "HSE06 DFPT permittivity and Born charges with their ground state (22 atoms, 3×3×3 k-mesh, further k-points of its own for the field's response, spin-polarised): 6.7 min on 32 vCPUs (Intel Xeon).", "PBEsol+U single point, 4 runs (22 atoms, spin-polarised): from 10 s to 14 s (both of those: 3×3×3 k-mesh) on 4 vCPUs (AMD EPYC), summing to 45 s.", "PBEsol+U single point (22 atoms, 128 k-points, spin-polarised): 13 s on 16 vCPUs (AMD EPYC).", "PBEsol+U search for the lowest filling of the orbitals, 2 runs (22 atoms, 2×2×2 k-mesh, spin-polarised, light settings): 10 to 46 s each on 4 vCPUs (AMD EPYC).", "PBEsol+U relaxation, 2 runs (22 atoms, spin-polarised): 13 s (5×5×5 k-mesh, 2 steps) and 21 s (4×4×4 k-mesh, 7 steps) on 16 vCPUs (AMD EPYC).", "PBEsol+U single point with band energies, 3 runs (22 atoms, 5×5×5 k-mesh, spin-polarised): from 14 s (bands at 10 k-points) to 22 s (bands at 90 k-points) on 16 vCPUs (AMD EPYC), summing to 51 s.", "PBEsol+U DFPT Γ-point phonons, permittivity and Born charges with their ground state (22 atoms, 5×5×5 k-mesh, further k-points of its own for the field's response, spin-polarised): 4.0 min on 16 vCPUs (AMD EPYC).", "PBEsol+U DFPT Γ-point phonons with their ground state (22 atoms, 8×8×8 k-mesh, spin-polarised): 12 min on 16 vCPUs (AMD EPYC).", "Together these used 21 vCPU-hours."]}}